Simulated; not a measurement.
{"formula": "Hf6IrIn2", "space_group": "P-62m", "property": "electric field gradients and quadrupole couplings", "method": {"name": "r²SCAN", "program": "dft", "known_error": "These runs use's own PAW data, which differ from the ground state's."}, "notes": ["The gradients are for atoms at rest. Vzz is the tensor's principal value of largest size. A coupling is the size of eQVzz/h, for the isotope's tabulated quadrupole moment Q (Stone, IAEA, INDC(NDS)-0833, 2021). A site's number counts its element's sites in the structure's order.", "Spin–orbit coupling is left out, which can move the gradients at and beside Hf, Ir and In. In our tests it moved some heavy elements' by next to nothing, and Bi's in Bi₂Se₃ by over half."], "caution": "Some of these results are doubtful; see the notes after them.", "values": {"sites": {"Hf1": {"Vzz_1e21_V_per_m2": 18.3, "asymmetry": 0.82, "isotope": "177Hf", "quadrupole_coupling_size_MHz": 1493, "highest_NQR_line_MHz": 297}, "Hf2": {"Vzz_1e21_V_per_m2": -12.4, "asymmetry": 0.87, "isotope": "177Hf", "quadrupole_coupling_size_MHz": 1014, "highest_NQR_line_MHz": 200}, "Ir": {"Vzz_1e21_V_per_m2": 51.7, "asymmetry": 0.0, "Vzz_axis": "along c", "isotope": "191Ir", "quadrupole_coupling_size_MHz": 1021, "highest_NQR_line_MHz": 511}, "In": {"Vzz_1e21_V_per_m2": 17.0, "asymmetry": 0.0, "isotope": "115In", "quadrupole_coupling_size_MHz": 317, "highest_NQR_line_MHz": 52.8}}}, "structure": {"cell": {"a": 8.077, "c": 3.402}, "sites": [["Hf", "3f", 0.3886, 0, 0], ["Hf", "3g", 0.7464, 0, 0.5], ["Ir", "1a", 0, 0, 0], ["In", "2d", "1/3", "2/3", 0.5]], "relaxed_in": "r²SCAN", "starting_structure": "a calculated one from the Alexandria database"}, "ground_state": {"method": "r²SCAN", "program": "dft", "energy_above_hull_meV_per_atom": 7, "magnetic_order": "none"}, "notes_on_the_results": {"notes": ["By Löwdin's projections in the DFT code, Ir's d orbitals hold 7.89 electrons, and dxy + dx²−y² − (dxz + dyz)/2 − dz² is −0.02, with z along the axis of Vzz. These counts move charge from anions to cations, so they compare only between sites with like neighbours, and to about 0.03 electron. A positive imbalance makes Vzz more positive, but uneven p orbitals, which aren't counted, often outweigh it.", "The gradient at Ir is less sure than the known error says.", "At Hf1, Hf2 and In, a coarser mesh of k-points may change the gradient by up to a quarter, or by 0.04 × 10²¹ V/m² where it is small.", "Where the asymmetry is near 1, Vzz's sign and axis say little."]}, "run_times": {"this_property": ["r²SCAN single point with electric field gradients (9 atoms, 2,400 k-points): 3.4 min on 4 vCPUs (Intel Xeon).", "r²SCAN single point with electric field gradients on a coarser k-mesh as a check (9 atoms, 1,216 k-points): 65 s on 4 vCPUs (Intel Xeon).", "r²SCAN single point (9 atoms, 540 k-points): 51 s on 4 vCPUs (AMD EPYC).", "Together these used 21 vCPU-minutes."]}}